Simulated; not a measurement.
{"formula": "Hf2Ga", "space_group": "I4/mcm", "property": "electron–phonon coupling and superconductivity", "method": {"name": "Harmonic phonons and their coupling to the electrons by linear response in r²SCAN, without spin–orbit coupling, and then the isotropic Eliashberg equations, with an assumed μ* of 0.13, the conventional value (arXiv:cond-mat/9604124), which we take at the phonons' root mean square energy", "program": "dft", "known_error": "In our tests on 39 superconductors it gave 0.3 to 5.5 times the measured transition temperature, and typically 1.3 times, on 20 its λ was typically 1.5 times the value inferred from experiment, and a few metals that hardly superconduct, or don't, got transitions of up to 12 K."}, "notes": ["The mesh of phonons stands for a supercell 16 Å wide. The electrons' smearing of 0.4 eV, with which the phonons were calculated, can hide a weak charge-density wave. For the sums over the Fermi surface, the phonons and their coupling were interpolated onto a much denser mesh.", "Our own script gets the gap at 0 K, which is Δ and not 2Δ, from the isotropic transition by Mitrović's fit, the coherence length from that gap, and the penetration depth from λ and the plasma energy, as means over directions for a crystal without defects."], "values": {"electron_phonon_coupling_lambda": 0.55, "lambda_by_the_element_that_moves": {"Hf": 0.45, "Ga": 0.1}, "three_lowest_branches_share_of_lambda_percent": 27, "most_strongly_coupled_share_of_the_zone_that_gives_half_of_lambda_percent": 43, "superconducting_temperature_K": 1.5, "superconducting_temperature_at_other_mu_star_K": {"0.10": 2.4, "0.16": 0.87}, "superconducting_temperature_anisotropic_K": 1.7, "superconducting_temperature_by_mcmillans_formula_K": 1.7, "superconducting_temperature_by_allen_and_dynes_formula_K": 1.7, "superconducting_gap_meV": 0.23, "gap_spread_percent": 50, "london_penetration_depth_nm": 59, "coherence_length_nm": 220, "sommerfeld_coefficient_with_phonon_enhancement_mJ_per_K2_per_mol_of_formula_units": 9.8, "states_of_both_spins_at_fermi_level_per_eV_per_atom": 0.89, "plasma_energy_eV": 4.2, "root_mean_square_fermi_speed_1e6_m_per_s": 0.38, "coupling_weighted_logarithmic_mean_phonon_energy_meV": 13, "coupling_weighted_root_mean_square_phonon_energy_meV": 14, "lambda_times_mean_square_phonon_energy_meV2": 120, "phonon_energy_below_which_half_of_lambda_lies_meV": 12, "highest_phonon_energy_meV": 29}, "measured": ["Measured: superconducting temperature 0.21 K (C16 (Al2Cu type))."], "structure": {"cell": {"a": 6.682, "c": 5.263}, "sites": [["Hf", "8h", 0.1541, 0.6541, 0], ["Ga", "4a", 0, 0, 0.25]], "relaxed_in": "r²SCAN", "starting_structure": "a measured one from the Crystallography Open Database"}, "ground_state": {"method": "r²SCAN", "program": "dft", "energy_above_hull_meV_per_atom": 0, "magnetic_order": "none"}, "notes_on_the_results": {"notes": ["The anisotropic transition temperature is from equations that let the gap vary over the Fermi surface, and follow the density of states away from the Fermi level. At a quarter of that temperature, the middle 90% of the states at the Fermi level have gaps of 0.20 to 0.32 meV, a spread of 50% of their mean.", "With an eighth of the points on the mesh for the Fermi surface, λ comes out within 1%, and the transition within 0.1 K. The full mesh's density of states is within 3% of the converged one. The phonons' own mesh wasn't refined. The phonons were calculated directly at none of the wavevectors that would double the primitive cell, so an instability there could be missed."]}, "run_times": {"this_property": ["r²SCAN single point, 2 runs (6 atoms): 4 s (96 k-points) and 15 s (768 k-points) on 4 vCPUs.", "r²SCAN relaxation, 2 runs (6 atoms, 5 steps): 8 s (7×7×7 k-mesh) and 17 s (768 k-points) on 4 vCPUs.", "r²SCAN DFPT electron–phonon coupling with its ground state, Boltzmann resistivity and Eliashberg equations (6 atoms, 6×6×6 k-mesh, 3×3×3 q-mesh, 16×16×16 fine k- and q-mesh): 8.7 min on 60 vCPUs (Intel Xeon).", "Together these used 8.7 vCPU-hours."]}}